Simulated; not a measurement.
{"formula": "Bi2S3", "space_group": "R-3m", "property": "dielectric response", "method": {"name": "r²SCAN perturbation theory for the field, and r²SCAN+rVV10 finite displacements for the vibrations, at 0 K", "program": "dft", "known_error": "In our tests of r²SCAN on salts of Pb or Bi, without spin–orbit coupling, the static permittivity was typically 17% from the measured one and up to 68% (12 crystals), and the electronic permittivity was typically 26% too low where it was over 10 (6 crystals)."}, "notes": ["The indices and the reflectance, at normal incidence, hold well below the gap and above the vibrations, and the polarisability is by Clausius and Mossotti's relation. A single permittivity is a mean over directions, and the single index and the reflectance follow from the mean electronic permittivity. The principal indices are listed lowest first, and the birefringence is their spread.", "Tensors have x along a and y in the plane of a and b, and a Born tensor is that of the atom at its site's listed position, with a row for each direction of the field. An element's sites are numbered in the structure's order.", "The listed frequencies are harmonic, at Γ and transverse, with each degenerate set given once. Stability away from Γ wasn't calculated.", "The remaining notes are on the crystal's structure and ground state.", "The ground state's two gaps alone don't show whether spin–orbit coupling has inverted the bands.", "Without spin–orbit coupling, the gap in r²SCAN+rVV10 of a compound of Pb, Bi or Po can be far wider than the real one, as it is in PbTe and Bi₂Te₃.", "With spin–orbit coupling a gap in r²SCAN+rVV10 is usually too narrow, unless the bands are inverted, so it needn't be nearer the real one than the gap without."], "caution": "Some of these results are doubtful; see the notes after them.", "values": {"static_permittivity": 54.3, "electronic_permittivity": 11.7, "ionic_permittivity": 42.6, "refractive_index": 3.43, "principal_refractive_indices": [2.826, 3.689, 3.689], "birefringence": 0.864, "reflectance_below_the_gap": 0.3, "electronic_polarisability_Å3_per_formula_unit": 24.4, "static_permittivity_tensor": [[76.3, 0, 0], [0, 76.3, 0], [0, 0, 10.3]], "electronic_permittivity_tensor": [[13.6, 0, 0], [0, 13.6, 0], [0, 0, 7.98]], "born_charges_e": [{"site": "Bi", "mean": 4.88, "tensor": [[6.15, 0, 0], [0, 6.15, 0], [0, 0, 2.32]]}, {"site": "S1", "mean": -3.83, "tensor": [[-4.4, 0, 0], [0, -4.4, 0], [0, 0, -2.7]]}, {"site": "S2", "mean": -2.96, "tensor": [[-3.95, 0, 0], [0, -3.95, 0], [0, 0, -0.97]]}], "infrared_active_frequencies_cm-1": [106, 220, 232, 256], "permittivity_that_each_adds": [41.3, 0.44, 0.79, 0.0], "other_optical_frequencies_cm-1": [41, 84, 210, 269], "highest_polar_longitudinal_frequency_cm-1": 264}, "measured": ["Measured on Bi2S3 (orthorhombic, Pnma): electronic permittivity 10.9.", "Measured on Bi2S3 (Pnma): static permittivity 100 (single crystal)."], "structure": {"cell": {"a": 4.017, "c": 28.092}, "sites": [["Bi", "6c", 0, 0, 0.3997], ["S", "3a", 0, 0, 0], ["S", "6c", 0, 0, 0.216]], "relaxed_in": "r²SCAN+rVV10", "starting_structure": "a guess, made by putting other elements into another crystal's structure, and relaxing or resizing it with learned potentials"}, "ground_state": {"method": "r²SCAN+rVV10", "program": "dft", "energy_above_hull_meV_per_atom": 33, "magnetic_order": "none"}, "notes_on_the_results": {"notes": ["The least direct gap is only 0.98 eV in r²SCAN+rVV10, whose gaps are usually too narrow, and spin–orbit coupling is left out, so the electronic permittivity and the figures that follow from it may be far off.", "Of the 42.6 that the ions add to the mean permittivity, 41.3 comes from the vibration at 106 cm⁻¹ (kinetic energy 83% S and 17% Bi). The polar vibrations' mean frequency, weighted by what each adds and taken over inverse squares, is 107 cm⁻¹.", "The lowest optical vibration's kinetic energy is 94% Bi, and the highest one's 87% S and 13% Bi.", "Spin–orbit coupling more than halves the gap in r²SCAN+rVV10, so these values, which leave it out, may be far off.", "The structure's symmetry forbids piezoelectricity.", "The remaining notes are on the crystal's structure and ground state.", "The crystal lies 33 meV per atom above another structure of this formula, a measured one (COD 9003474) in space group Pnma."]}, "run_times": {"this_property": ["r²SCAN+rVV10 finite-difference Γ-point phonons with their ground state (5 atoms, 242 k-points): 16 s on 16 vCPUs (Intel Xeon).", "r²SCAN DFPT permittivity and Born charges with their ground state (5 atoms, 242 k-points, 675-point k-mesh for the density and further k-points of its own for the field's response): 23 s on 16 vCPUs (AMD EPYC).", "Together these used 10 vCPU-minutes."]}}